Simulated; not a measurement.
{"formula": "MgZrRh2", "space_group": "P4/mmm", "property": "Bader charges", "method": {"name": "r²SCAN, with Bader's analysis of the density", "program": "our DFT code", "known_error": "In our tests on over 100 crystals, our DFT code's and VASP's mean charges of an element differed by 0.01 e in the median, and by about 0.3 e at most, in perchlorates, where our DFT code's match a calculation with all the electrons."}, "notes": ["A Bader charge is not an oxidation state: in a salt it's usually smaller, and in an alloy it also counts how the atoms share the space.", "Our own script averages the atoms' charges, and gives any maximum of the density on a bond between two like atoms of a non-metal or metalloid to those atoms.", "Electrons between the atoms, as in an electride, count as an atom's unless the density has a maximum there."], "structure": {"cell": {"a": 3.239, "c": 6.224}, "sites": [["Mg", "1a", 0, 0, 0], ["Zr", "1b", 0, 0, 0.5], ["Rh", "2h", 0.5, 0.5, 0.2514]], "relaxed_in": "r²SCAN", "starting_structure": "a calculated one from the Open Quantum Materials Database"}, "values": {"mean_charges_e": {"Mg": 1.58, "Zr": 1.65, "Rh": -1.61}, "mean_basin_volumes_Å3": {"Mg": 5.5, "Zr": 12.7, "Rh": 23.6}}, "ground_state": {"method": "r²SCAN", "program": "our DFT code", "energy_above_hull_meV_per_atom": 29, "magnetic_order": "none"}, "notes_on_the_results": {"notes": ["The remaining notes are on the crystal's structure and ground state.", "The crystal lies 29 meV per atom above another structure of this formula, one from the Materials Project in space group Fm-3m."]}, "run_times": {"this_property": ["Our DFT code, r²SCAN single point with Bader charges (4 atoms, 3,150 k-points): 23 s on 4 vCPUs (Intel Xeon)."]}}